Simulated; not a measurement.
{"title": "A matched pair for the selective deposition of P-doped Si: PCl₃, with no inhibitor, on bare Si and on Si₂N₂O", "precursor": "PCl₃ [phosphorus trichloride]", "series": ["Selective deposition: each precursor, with no inhibitor, on two surfaces. The first is bare Si(100), with buckled dimers (p(2×2)), and the second is amorphous Si₂N₂O with 1.7 NH₂, 3.4 OH and 3.4 NH per nm²", "Selective deposition: PCl₃ [phosphorus trichloride], with no inhibitor, on two surfaces. The first is bare Si(100), with buckled dimers (p(2×2)), and the second is each member in turn"], "method": "Plane-wave PAW DFT, on periodic slabs. Learned potentials quenched any glass and proposed the poses and paths, and r²SCAN+rVV10 refined the lowest, so it gives the structures, bond lengths and charges. The other functionals' energies are single points on those structures, with hybrids only where the slab has a gap. A lower pose or path may exist, and only a few sorts of first reaction were searched.", "known_errors": "Such calculations failed our test of whether they predict a measured selectivity. A kinetic rule, which we fixed beforehand, turned their energies into a call of growth on one surface, on the other, or with no selectivity. It was right for 22 of 50 published cases (44%), where always saying “no selectivity” is right for 25. Of the 25 selective cases it got 6 and had 3 backwards, and it called 9 of the other 25 selective. Where all the functionals agreed it was right for 19 of 38. On 24 further cases it got 11, as does that same guess. This tests the slabs, the energies and that rule together, and says nothing of any one energy's accuracy. The simpler comparisons of rates that are given here weren't tested themselves, and neither they nor the methods' agreement should be read as a forecast of whether or where a film grows. Each surface is one small, ideal patch, which is taken to stay as it is. A rate is that of the most reactive site that was found, however scarce, so a face with few such sites can seem as reactive as one with many. Steps, grain boundaries, dirt, later reactions, the precursor's decomposition in the gas and the growth of nuclei are left out, so a ratio of first steps' rates isn't a film's selectivity. This method's transition states missed our check against measurements: r²SCAN+rVV10 put 18 of 19, mostly of small molecules on silicon and metals, lower against the gas than experiments do, and was off by 0.38 eV on average (76% of their mean size, or 3.7 decades in a rate at 250 °C), and rev-vdW-DF2 by 0.30 eV (59%). A second check judged r²SCAN+rVV10's mean errors by pass marks that we fixed beforehand. Its measurements are mostly of small molecules, and its desorptions mostly of weakly bound ones, near 200 K. The 55 free-energy barriers to desorption from metals were 22% off, mostly too high, which passes, but is no better than guessing one value for all (rev-vdW-DF2 was 30% off, mostly too low, and misses). Without Au and Ag r²SCAN+rVV10's error is 32%, which would miss. The 31 on bare oxides and graphite were 18% off, which passes (rev-vdW-DF2 was 29% off, and misses). The 20 prefactors of desorption were 1.5 decades off, mostly too high, which only just passes, but is no better than guessing one value for all. The 16 free-energy barriers to a first reaction on metals were 26% off, mostly too low, which misses (rev-vdW-DF2 was 26% off, mostly too low, and misses). The 14 free-energy barriers to a layer's decomposition on metals were 51% off, mostly too high, which misses, and is no better than guessing one value for all (rev-vdW-DF2 was 50% off, and misses). The worst was four times too high, in a perfect layer that left its fragments no free site, and 3 more layers gave no value. The 10 chances that a precursor reacts at a collision were 4.2 decades off, too high in 8, which misses, and is no better than guessing one value for all (rev-vdW-DF2 was 4.0 decades off, too high in 8, and misses). About half of those references are our estimates from the dose that saturates a face, whereas the calculation is for its best site. The 12 chances that H₂ or CH₄ reacts at a collision with a metal were 1.6 decades off, too high in 12, which passes (rev-vdW-DF2 was 1.0 decades off, too high in 10, and passes). The 43 full layers' densities were 27% off, which misses. On metals the outcome was right for 42 of 43 molecules that react on heating, and 18 of 27 that leave whole, which misses. Another 5 of its slowest cases hadn't ended. No rate was checked for a precursor of Mo, Ru or Hf, on a native oxide, or for any precursor on a layer. The Si₂N₂O slab isn't in its lowest form. The values here count from the slab as it was prepared, unless they say otherwise.", "definitions": "Energies are electronic ones, in eV, with no zero-point term. A binding energy, a top and a reaction energy count from the surface and the molecule apart, and are negative where they lie lower. A reaction's top is its highest saddle, or what stands in for one, and its products may lie higher still. Its barrier is that top above the whole molecule's bound state, as it's given. No barrier was searched between that state and the gas or a path's start, so the desorption barrier is taken as the binding's size. A reaction's values are those of the site where its path was followed, and its product may lie lower at another. A table of the fastest reaction's rates takes each method's own fastest at each temperature. A star marks what is bound to the surface, and ·H a molecule or ligand that has taken up a hydrogen.", "rates": {"about": "Rates are by transition-state theory, from each named method's energies on r²SCAN+rVV10's structures, with a value for each temperature. The spread is the range of the methods' logarithms. rev-vdW-DF2 and optB88-vdW are close kin, so their agreement shows little. Gases are ideal, with their translation, rigid rotation, symmetry number and spin. Calculated vibrations are r²SCAN+rVV10's harmonic ones, of the whole molecule and of the surface's light atoms that it engages. A small imaginary one counts as real, and any under 50 cm⁻¹ is raised to that. Estimated vibrations come from a rule of ours, which turns a gas's rigid motions into soft vibrations and is fitted to calculated ones, so their prefactors are only typical ones. On 919 calculated states, most of them outside that fit, it misses the free energy's thermal part by 12% on average (about 13-fold in a rate at 280 °C), and by far more with bulky ligands, so it's shifted to match a like calculated state where there is one. Every site is taken to cover 0.2 nm², to match the calculated one, to ignore its neighbours and to trap each molecule that strikes it while it's empty. Desorption follows from that by detailed balance. “At once” marks a constant over kT/h, about 10¹³ s⁻¹, where this theory fails and no spread is given. A reaction's rate is how fast an unreacted site is converted for good, if that were its only reaction. A product can fall back until its by-product leaves, or until a further step uses it up, which is assumed to take a second. Only the time that a site spends unreacted is counted, so a rate can exceed that step's. A reaction with no barrier, whose product lies below the bound molecule, is taken straight from the gas, with no wait as that molecule, so its rate is an upper limit. The rate includes the wait for a molecule, so it can't exceed the collisions, and methods that all reach that limit may still differ on the barrier. Tunnelling, other conformers and a weakly bound molecule's free gliding are left out, so the spread isn't the whole error. These are single steps on an ideal face, and not rates of growth.", "celsius": [400, 500, 600], "pressures_Pa": {"precursor": 10}}, "surfaces": {"bare Si": {"is": "bare Si(100), with buckled dimers (p(2×2))", "note": "The p(2×2) buckling stands in for the real face's closely related c(4×2).", "slab's_band_edges_from_the_vacuum_eV": {"r²SCAN+rVV10": {"highest_filled": -5.35, "lowest_empty": -4.9}, "HSE06-D3(BJ)": {"highest_filled": -5.51, "lowest_empty": -4.7}}}, "Si₂N₂O": {"is": "amorphous Si₂N₂O with 1.7 NH₂, 3.4 OH and 3.4 NH per nm²", "note": "This is one patch of 1.2 nm² of one glass, whose sites differ from each other and from other patches'. Its top has tetrahedra that share an edge, which may be unusually reactive.", "slab's_band_edges_from_the_vacuum_eV": {"r²SCAN+rVV10": {"highest_filled": -5.58, "lowest_empty": -1.13}, "HSE06-D3(BJ)": {"highest_filled": -6.24, "lowest_empty": -1.03}}}}, "precursor_on_the_clean_surfaces": {"bare Si": {"cell": "1.18 nm², 72 atoms before the gas, 2×2 k-points and 510 eV", "whole_molecule": {"held_by": "1 bond between its P and the face's Si", "shortest_distances_Å": {"its P to the face's Si": 2.3}, "binding_energy_eV": {"r²SCAN+rVV10": -1.09, "rev-vdW-DF2": -0.92, "optB88-vdW": -0.97, "HSE06-D3(BJ)": -1.28, "spread": "0.36 eV (33%)"}, "vibrations": "calculated", "desorption": {"log10_prefactor_per_second_at_500_C": 16.4, "log10_rate_constant_per_second": {"r²SCAN+rVV10": [9.5, 10.4, 11.1], "rev-vdW-DF2": [10.8, 11.5, 12.1], "optB88-vdW": [10.4, 11.2, 11.8], "HSE06-D3(BJ)": [8.1, 9.2, 10.0], "spread": [2.7, 2.3, 2.1]}}}, "fastest_reaction_by_r²SCAN+rVV10_at_500_C": {"equation": "PCl₃ → PCl₂* + Cl*", "doubts": ["Some of these results are doubtful; see the notes after them."], "sort": "scission of its P–Cl bond", "reaction_energy_eV": {"r²SCAN+rVV10": -3.23, "rev-vdW-DF2": -2.98, "optB88-vdW": -3.13, "HSE06-D3(BJ)": -3.4, "spread": "0.42 eV (13%)"}, "vibrations": "calculated", "notes_on_the_results": {"doubts": ["No barrier was found on the path to its product, so its rate is an upper limit."]}}, "log10_rate_of_the_fastest_reaction_per_site_per_second": {"r²SCAN+rVV10": [4.2, 4.2, 4.2], "rev-vdW-DF2": [4.2, 4.2, 3.9], "optB88-vdW": [4.2, 4.2, 4.1], "HSE06-D3(BJ)": [4.2, 4.2, 4.2], "spread": [0.0, 0.0, 0.3]}, "other_reactions": [{"equation": "PCl₃ → PCl* + Cl* + Cl*", "r²SCAN+rVV10": {"reaction_energy_eV": -3.91}, "notes_on_the_results": {"doubts": ["No path was found."]}}]}, "Si₂N₂O": {"cell": "1.18 nm², 115 atoms before the gas, 1×1 k-points and 540 eV", "whole_molecule": {"held_by": "1 hydrogen bond between its Cl and the face's H", "shortest_distances_Å": {"its Cl to the face's H": 2.48}, "bader_charge_of_the_bound_molecule_e": -0.02, "binding_energy_eV": {"r²SCAN+rVV10": -0.54, "rev-vdW-DF2": -0.51, "optB88-vdW": -0.67, "HSE06-D3(BJ)": -0.64, "ωB97M-V": -0.57, "spread": "0.16 eV (30%)"}, "vibrations": "calculated", "desorption": {"log10_rate_constant_per_second": {"r²SCAN+rVV10": [12.9, "at once", "at once"], "rev-vdW-DF2": [13.1, "at once", "at once"], "optB88-vdW": [11.9, 12.4, 12.8], "HSE06-D3(BJ)": [12.1, 12.6, 12.9], "ωB97M-V": [12.6, 13.0, "at once"], "spread": [1.2, null, null]}}}, "fastest_reaction_by_r²SCAN+rVV10_at_500_C": {"equation": "N–H* + PCl₃ → N–PCl₂* + HCl", "doubts": ["Some of these results are doubtful; see the notes after them."], "sort": "exchange of its Cl with the face's N–H", "lengths_at_its_top_Å": {"N–H, parting": 1.02, "P–Cl, parting": 2.22, "P–N, forming": 2.15}, "barrier_eV": {"r²SCAN+rVV10": 0.92, "rev-vdW-DF2": 0.88, "optB88-vdW": 0.9, "HSE06-D3(BJ)": 1.02, "ωB97M-V": 1.1, "spread": "0.22 eV (24%)"}, "top_eV": {"r²SCAN+rVV10": 0.38, "rev-vdW-DF2": 0.37, "optB88-vdW": 0.23, "HSE06-D3(BJ)": 0.37, "ωB97M-V": 0.52, "spread": "0.29 eV (76%)"}, "reaction_energy_with_the_by_product_in_the_gas_eV": {"r²SCAN+rVV10": -0.21, "rev-vdW-DF2": -0.15, "optB88-vdW": -0.23, "HSE06-D3(BJ)": -0.34, "ωB97M-V": -0.3, "spread": "0.19 eV (90%)"}, "desorption_barrier_of_the_by_product_eV": {"r²SCAN+rVV10": 0.74, "rev-vdW-DF2": 0.72, "optB88-vdW": 0.76, "HSE06-D3(BJ)": 0.74, "ωB97M-V": 0.62, "spread": "0.14 eV (19%)"}, "vibrations": "calculated", "log10_prefactor_per_second_at_500_C": 11.0, "notes_on_the_results": {"doubts": ["One of its bonds parts where no saddle was located, so its saddle is that of another stage.", "At its path's end the HCl has given its proton to another atom, so its desorption energy includes its forming again."]}}, "log10_rate_of_the_fastest_reaction_per_site_per_second": {"r²SCAN+rVV10": [-4.6, -4.1, -3.7], "rev-vdW-DF2": [-4.5, -4.0, -3.6], "optB88-vdW": [-3.5, -3.1, -2.8], "HSE06-D3(BJ)": [-4.5, -4.0, -3.6], "ωB97M-V": [-5.6, -5.0, -4.5], "spread": [2.1, 1.9, 1.7]}, "other_reactions": [{"equation": "O–H* + PCl₃ → O–PCl₂* + HCl", "r²SCAN+rVV10": {"top_eV": 0.45, "reaction_energy_with_the_by_product_in_the_gas_eV": -0.37, "the_same_with_the_product_settled_to_a_lower_form_which_the_rates_do_not_use_eV": -0.48}, "notes_on_the_results": {"doubts": ["At its path's end the HCl has given its proton to another atom, so its desorption energy includes its forming again."]}}]}}, "comparison": {"about": "These are calculated steps on ideal slabs, and no forecast of whether or where a film grows, even where the methods agree. A rule that we built on such steps called 22 of 50 published cases of selective deposition rightly (44%), where always saying “no selectivity” gets 25. What follows comes from the same states as the rates above. The precursor's uptake is how often an empty site gains it for at least a second. Where the bound molecule stays that long, every collision is assumed to count, less any that a calculated saddle before that state turns back. Otherwise it's the collisions times the chance of its likeliest reaction that leaves its central atom there. It has a range where a product can fall back or carry that atom off, or where the whole molecule, if it ignored its neighbours, would fill most sites but leaves within a second, as the further step that uses that state up takes a second or no time. Where r²SCAN+rVV10 has a by-product leave within that second, its calculated exit is the further step, and gives no range.", "log10_of_the_precursor's_uptake_on_bare Si_over_that_on_Si₂N₂O": {"r²SCAN+rVV10": [8.8, 8.3, 7.8], "rev-vdW-DF2": [8.7, 8.2, 7.6], "optB88-vdW": [7.7, 7.3, 7.0], "HSE06-D3(BJ)": [8.8, 8.2, 7.8], "spread": [1.1, 1.0, 0.8]}, "at_500_C": "By r²SCAN+rVV10, on bare Si the precursor is taken up by reacting (PCl₃ → PCl₂* + Cl*), at about 10^4 s⁻¹. On bare Si DFT didn't search for a barrier on the way to that path's start, so the rate may be too high. On Si₂N₂O the precursor is taken up by reacting (N–H* + PCl₃ → N–PCl₂* + HCl), at about 10^-4 s⁻¹. On Si₂N₂O part of that reaction's way has no calculated top, so the rate may be too high. Its calculated uptake is at least tenfold faster on bare Si by all 4 methods."}, "run_times": {"about": "Measured hours of all the calculations that this pair draws on, most of which other records share. A card is a GPU.", "programs": ["dft", "dft", "PET-MAD-S 1.6.0", "simple-dftd3 1.7"], "r²SCAN+rVV10": {"core_hours": 84.58}, "rev-vdW-DF2": {"core_hours": 4.98}, "optB88-vdW": {"core_hours": 4.91}, "HSE06-D3(BJ)": {"core_hours": 16.23}, "ωB97M-V": {"core_hours": 66.56, "card_hours": 0.01}, "searches, and other runs": {"core_hours": 95.73, "card_hours": 0.11}}}